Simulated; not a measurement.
{"formula": "Y3BiO3", "space_group": "C2/m", "property": "point defect", "of": {"defect": "Cr on Y's site", "site": ["Y", "4i", 0.1291, 0, 0.9038]}, "method": {"name": "r²SCAN supercell at one k-point, searched from several starting structures in PBEsol, corrected for its size, and set against HSE06's band edges", "program": "VASP 6.6.1, with our DFT code for the band edges and the permittivity, and pydefect 0.10.1 for the correction", "known_error": "Twenty-nine levels of Ti to Cu, nearly all in tetrahedral semiconductors, were 0.2 eV from measured ones on average, but both in gaps of over 3.5 eV were 0.8 too high; formation energies were 0.5 eV off for Schottky and Frenkel pairs, nearly all in halides, and a like calculation of neutral oxygen vacancies was 0.8 eV off."}, "notes": ["O₂ is taken as no richer than at 1000 K and 1 bar, and all else is at 0 K.", "Only the nearest neighbours are listed, so longer bonds may be left out."], "caution": "Some of these results are doubtful; see the notes after them.", "values": {"host_band_gap_eV": 0.71, "stable_charges": [0, -1, -2], "further_charges_may_be_stable": true, "transition_levels": [{"charges": "0/-1", "above_valence_band_eV": null, "below_conduction_band_eV": null}, {"charges": "-1/-2", "above_valence_band_eV": 0.26, "below_conduction_band_eV": 0.45}], "formation_energy_with_fermi_level_at_valence_band_top_eV": {"0": null, "-1": 1.6, "-2": 1.86}, "formation_energy_with_fermi_level_in_mid_gap_eV": 1.15, "growth_for_these_energies": {"favours_the_defect": "most", "chemical_potentials_from_elements_at_0_K_eV": {"Cr": 0.0, "Y": -1.33}, "in_equilibrium_with": ["the phases into which the crystal would decompose, in its place", "elemental Cr", "solid YBi from the Materials Project", "solid Y₂O₃ from the Materials Project", "solid Y₂BiO₂ from the Materials Project"]}, "unpaired_electrons": {"-1": 4, "-2": 5}, "capture_of_a_carrier": {"charge_before": -1, "captures": "electron", "zero_phonon_line_eV": 0.45, "relaxation_energy_eV": 0.35, "mean_phonon_energy_meV": 16, "huang_rhys_factor": 21.9, "classical_barrier_to_nonradiative_capture_eV": 0.01, "emission_peak_if_radiative_eV": null, "emission_width_at_300_K_eV": null}}, "structure": {"cell": {"a": 13.114, "b": 3.897, "c": 11.737, "beta": 118.43}, "sites": [["Y", "4i", 0.1221, 0, 0.4403], ["Y", "4i", 0.1291, 0, 0.9038], ["Y", "4i", 0.3459, 0, 0.795], ["Bi", "4i", 0.3815, 0, 0.3197], ["O", "4i", 0.0623, 0, 0.1911], ["O", "4i", 0.3108, 0, 0.5922], ["O", "4i", 0.3374, 0, 0.9857]], "relaxed_in": "r²SCAN", "starting_structure": "a guess, made by putting other elements into another crystal's structure, and relaxing or resizing it with learned potentials"}, "ground_state": {"method": "r²SCAN", "program": "our DFT code", "energy_above_hull_meV_per_atom": 36, "magnetic_order": "none"}, "notes_on_the_results": {"notes": ["Charges from +3 to −3 were calculated, in a supercell of 70 atoms whose images lie 11.7 Å apart. There, at one mean-value k-point, away from Γ, VASP relaxed 38 defect structures with PBEsol, and then, with r²SCAN, the best at each charge that the defect held. A relaxation stops, often at its first step in the second functional, once it is predicted to gain under 4 meV more in the first or 8 meV in the second, and that gain is counted. One that runs out of steps may have up to 50 meV left. The size correction (after Kumagai and Oba) uses a static permittivity of 21 to 29 by axis. Of two sites it is on the one that is lowest at a charge of +3, by 0.40 eV in PBEsol. Its other charges were started only there, and on another site its levels may differ.", "Aligned by the mean electrostatic potential, HSE06's valence-band top lies 0.10 eV below r²SCAN's, and its conduction-band bottom 0.16 eV above r²SCAN's, whose gap is 0.45 eV with the supercell's settings. These values leave out spin–orbit coupling, which hardly changes the ground state's gap. Unless it is said below, a deep level stays put while those edges move, so its depth changes by that edge's shift.", "The level (0/−1) isn't given: a further hole may well be held like the one before it, but this method can't show how deeply. It isn't known whether the defect can turn positive.", "At a charge of −1, with four unpaired electrons and 84% of the atoms' spin on one Cr, it has 3 O at 2.14 to 2.56 Å and 2 Bi at 2.94 to 2.97 Å, where Y had 4 O at 2.21 to 2.43 Å (of which 1 O is now 3.58 Å away), and one O atom has moved 1.0 Å away from the defect's site. At a charge of −2, with five unpaired electrons and 89% of the atoms' spin on one Cr, it has 2 O at 2.14 Å and 2 Bi at 2.97 Å, where Y had 4 O at 2.21 to 2.43 Å (of which 2 O are now 3.22 to 3.64 Å away), and lies 0.5 Å off the site, and one O atom has moved 1.0 Å away from the defect's site.", "These energies put the crystal 36 meV per atom above its competing phases of other formulas, so it is taken as level with them, which narrows the chemical potentials' range or fixes them.", "At a charge of −1 the defect can capture an electron from the conduction-band bottom, which frees 0.45 eV. The atoms then move, by 7.0 amu^½ Å in mass-weighted distance, and give 0.35 eV to phonons, so the emission peaks at 0.10 eV. Of that relaxation, 0.09 eV is the correction for the cell's size, mostly for the ions' polarisation beyond it. The motion and its forces are only those within the cell. By the forces that set off that motion, the phonons' mean energy is 16 meV, and so the Huang–Rhys factor is 22. That makes the band 0.18 eV wide at half its height in the cold, and 0.32 eV at 300 K. The two states' parabolas cross 0.01 eV up, which is the classical barrier to capture without light. Any error in HSE06's gap passes into these energies. Stiff modes rule the phonons' mean energy, so the Huang–Rhys factor is a lower bound. This isn't the light of a transition within Cr's own d or f shells, which wasn't calculated. By these energies so much of what the capture frees goes to phonons that it would hardly give light, so its peak and width are only for information. In our tests in GaN, this method's emission peaks were 0.15 to 0.9 eV too low.", "At a charge of −1 at least one starting structure didn't settle, or rearranged the whole cell, and is left out. It didn't settle on every site, so a lower one may have been missed. Where Cr has a partly filled d or f shell, its levels are less sure, since r²SCAN misplaces such a shell.", "These numbers aren't settled, and are only for information. With the Fermi level at the valence-band top, the formation energy came out at 1.59 eV or less at a charge of 0. A bound isn't a run's energy, but that of the next charge with a weakly bound carrier added.", "With the Fermi level at the valence-band top, the formation energy is 5.63 eV at a charge of −3. By these runs that charge is never stable, and in a larger cell the defect may not keep it.", "The remaining notes are on the crystal's structure and ground state.", "In r²SCAN, a gap as narrow as this crystal's is often half the real one, or less."]}, "run_times": {"this_property": ["Our DFT code, r²SCAN single point (14 atoms, 36 k-points): 9 s on 4 vCPUs (AMD EPYC).", "Our DFT code, HSE06 single point with band energies, 2 runs (14 atoms, 81 k-points): 3.1 min (bands at 3 k-points) and 4.1 min (bands at 1 k-point) on 16 vCPUs (AMD EPYC).", "Our DFT code, r²SCAN single point with band energies (14 atoms, 100 k-points, bands at 4 k-points): 19 s on 4 vCPUs (AMD EPYC).", "Our DFT code, r²SCAN DFPT Γ-point phonons, permittivity and Born charges with their ground state (14 atoms, 108 k-points, 192-point k-mesh for the density and further k-points of its own for the field's response): 4.4 min on 16 vCPUs (AMD EPYC).", "pydefect, finite-size charge corrections, 38 runs: 2 to 3 s each on 4 vCPUs, summing to 94 s.", "Its runs, timed or not, include those on the perfect crystal, and any on an element, but not those behind its hull of competing phases."]}}